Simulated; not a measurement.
{"formula": "Mo2B", "space_group": "I4/mcm", "property": "lattice thermal conductivity", "of": {"temperature_K": 300}, "method": {"name": "harmonic phonons by finite displacements in r²SCAN", "program": "Our DFT code for the forces and phonopy 4.13 for the interpolation, with our own scripts for the force constants and sums", "known_error": "In our tests of r²SCAN, 11 of 136 crystals with a measured structure had an imaginary mode, and in 7 crystals whose lowest mode was at 20i to 73i cm⁻¹, VASP's lay within 9 cm⁻¹ of it."}, "notes": ["The electrons are smeared by 0.15 eV, which weakens any anomaly that comes from the Fermi surface.", "In a metal an imaginary mode can depend on the functional: in our test on a compound without moments, one of about 70i cm⁻¹ in r²SCAN was a real 75 in PBEsol.", "The k-points can move a metal's low modes far: in our tests a denser mesh raised one by half in one metal, and made a large imaginary one real in another."], "caution": "Some of these results are doubtful; see the notes after them.", "structure": {"cell": {"a": 5.539, "c": 4.749}, "sites": [["Mo", "8h", 0.1695, 0.6695, 0], ["B", "4a", 0, 0, 0.25]], "relaxed_in": "r²SCAN", "starting_structure": "a measured one from the Crystallography Open Database"}, "values": {"conductivity_W_per_m_K": null}, "ground_state": {"method": "r²SCAN", "program": "our DFT code", "energy_above_hull_meV_per_atom": 24, "magnetic_order": "none"}, "notes_on_the_results": {"notes": ["No conductivity was calculated, since the Boltzmann equation needs every phonon to be real.", "The imaginary modes weren't calculated again with more k-points, although too few can make one where the bands are steep.", "There are imaginary modes at 1 of the 4 wavevectors that were calculated. The lowest calculated mode is 142i cm⁻¹ at Γ. It has 51% of its kinetic energy on B and 49% on Mo. B moves furthest. So the crystal, as calculated, would distort at 0 K, unless zero-point motion prevents it. Heat can make such a structure stable, which harmonic phonons can't show.", "The remaining notes are on the crystal's structure and ground state.", "Learned potentials relaxed some other structures of this formula and put them higher, and DFT didn't calculate them, so one may still be lower."]}, "run_times": {"this_property": ["Our DFT code, r²SCAN single point, 15 runs: from 10 s (6 atoms, 1,400 k-points) to 51 s (12 atoms, 700 k-points) on 16 vCPUs, summing to 6.3 min.", "phonopy, phonon spectrum and thermal properties from given force constants (6 atoms): 2 s on 4 vCPUs (AMD EPYC).", "phonopy, phonon density of states from given force constants (6 atoms): 2 s on 4 vCPUs (AMD EPYC).", "Together these used 1.7 vCPU-hours."]}}